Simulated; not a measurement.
{"formula": "LaNi2Bi2", "space_group": "P4/nmm", "property": "optical response and colour of a metal", "method": {"name": "r²SCAN", "program": "dft", "known_error": "In our tests on 21 metals, its reflectance near 633 nm missed the measured one by 4 percentage points in the median, but by 19 to 28 in copper, TiN and AuAl₂, and in an earlier test by 38 in VN."}, "notes": ["The spectrum is that of independent particles, without local fields or spin–orbit coupling. The free electrons' damping isn't calculated, but taken as 0.1 eV. The transitions between bands are smeared by 0.1 eV, and their lifetimes, which would smooth peaks and dips, are left out.", "A reflectance is a flat surface's at normal incidence, and the colour is that of its mirror reflection in daylight. They and ε are means over polarisations. The film is free-standing and has that mean ε, and the sunlight is AM1.5G. The sphere is far smaller than the wavelength, and a value for a range is a mean over photon energy. The dip is the lowest clear local minimum from 390 to 750 nm, and its place is only rough.", "r²SCAN misplaces the f levels of La, so the transitions from or to them are unreliable.", "The lowest plasmon is taken as the first energy at which ε₁ rises through zero with an ε₂ under 2, or under 5 if that zero is sharp. The strongest peak of energy loss can lie far higher. Over 8 eV ε₁ often grazes zero, so the plasmon can be many eV wide, and another zero could have counted. Its energy hasn't been tested against measurement."], "values": {"unscreened_plasma_energy_of_free_electrons_eV": 3.64, "least_unscreened_plasma_energy_over_polarisations_eV": 3.02, "polarisation_of_plasmon_and_onset": "across c", "lowest_plasmon_eV": 13.7, "interband_onset_eV": null, "reflectance_percent": {"450 nm": 41, "550 nm": 47, "633 nm": 51, "650 nm": 51}, "permittivity_at_633_nm": {"ε1": 1.1, "ε2": 17}, "dip_in_reflectance": {"wavelength_nm": 440, "reflectance_percent": 41}, "interband_ε2": {"0.5 eV": 76, "0.75 eV": 44, "1 eV": 29, "1.25 eV": 16, "1.5 eV": 16, "2 eV": 16, "3 eV": 14, "5 eV": 10}, "colour_CIELAB": {"L*": 74, "a*": 1, "b*": 7, "C*": 7}, "sunlight_absorbed_by_an_opaque_piece_percent": 46, "daylight_through_a_10_nm_film_percent": 30, "width_of_hyperbolic_range_eV": 0.0, "absorption_of_a_small_sphere_in_water_um2_per_um3": {"400 to 700 nm": 16, "700 to 1350 nm": 7.0}, "mean_interband_ε2_from_800_to_2500_nm": 32}, "structure": {"origin_choice": 2, "cell": {"a": 4.662, "c": 10.135}, "sites": [["La", "2c", 0.25, 0.25, 0.232], ["Ni", "2a", 0.75, 0.25, 0], ["Ni", "2c", 0.25, 0.25, 0.6219], ["Bi", "2b", 0.75, 0.25, 0.5], ["Bi", "2c", 0.25, 0.25, 0.8752]], "relaxed_in": "r²SCAN", "starting_structure": "a calculated one from the Alexandria database"}, "ground_state": {"method": "r²SCAN", "program": "dft", "energy_above_hull_meV_per_atom": 92, "magnetic_order": "none"}, "notes_on_the_results": {"notes": ["The free electrons' plasma energy is 3.64 eV (3.9 across c and 3.0 along c). The plasmon is given for light polarised across c, where the crystal conducts best. That polarisation's ε₁ first rises through zero at 2.22 eV, but with an ε₂ of 14 that is too damped to count as a plasmon. The lowest zero that is sharp, or has little loss, is the plasmon at 13.70 eV.", "Up to 8 eV, the mean ε₂ of the transitions between bands has local peaks of 17 at 3.2 eV and 12 at 4.8 eV. For light polarised across c, the ε₂ of the transitions between bands is already over 1 at 0.3 eV, the lowest energy that is looked at, so no onset is given. A clear window, in which it stays under 1 just above the plasmon, is looked for only where the plasmon lies under 5 eV.", "At 633 nm, by axis, ε is −1.4 + 16i across c and 6.2 + 19i along c. Depending on the polarisation, it reflects 52% across c and 48% along c, a contrast of 3 points by the unrounded values.", "Between 0.5 and 5 eV, a small sphere of it in water absorbs with its most prominent peak at 4.06 eV, where its cross-section for each volume is 43 μm² per μm³ and ε is −1.4 + 9.1i for the polarisation that absorbs most. The sphere's plasmon needs ε₁ near −3.5 and a small ε₂.", "From 3.26 eV to 4.38 eV, ε₁ is negative for one polarisation and positive for another, and that is the widest of several such stretches. But to count as hyperbolic it has to be larger in size than ε₂ in both, and no such range is 0.05 eV wide. Within that stretch it comes nearest at 4.06 eV, where ε is −1.4 + 9.1i across c and 1.3 + 8.2i along c."]}, "run_times": {"this_property": ["r²SCAN single point with independent-particle optics (10 atoms, 294 k-points, 147-point k-mesh for the optics, 185 bands, k·p interpolation between the k-points): 2.1 min on 4 vCPUs (AMD EPYC)."]}}